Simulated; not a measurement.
{"material": "Cc Cu₂SnS₃(010) on Immm CsS(101)", "family": "junctions of semiconductors and insulators", "design": {"substrate": "CsS", "film": "Cu2SnS3", "fit": 1}, "method": "One abrupt interface between two stoichiometric slabs in vacuum, at 0 K, with the film strained to the substrate. Indices are on the axes of each space group's standard setting. Each crystal was relaxed beforehand in r²SCAN+rVV10 in VASP. The learned potential PET-MAD ranked its faces and endings, and with D3 chose the arrangement, and but for magnetic metals and some other magnets set the film's thinning and inner displacements and each slab's far face, which DFT holds as they are. r²SCAN+rVV10 in our DFT code (PAW, 480 eV, dipole correction) relaxed up to 6 Å on each side of the interface, and the same atoms of each slab alone, for up to three pairs of endings. The values are those of the pair with the highest work of separation less the cost of its two cuts, which is the potential's less what the bare slabs gain in DFT. Band edges are those of the unstrained bulk crystals in HSE06, plus any spin–orbit shift from r²SCAN in VASP, lined up by the atoms' potentials in each slab's middle, and followed to the interface along any field there.", "check_against_measurements": {"summary": "The valence offsets were compared with published measurements on 103 pairs, whatever face was measured, and the conduction offsets on 40, many of them derived from measured gaps. They were 0.91 and 0.93 eV off (root mean square). Half of the valence offsets were within 0.38 eV, but 19 missed by over 1 eV, and the worst by 3.9 eV. Sorted afterwards, those with a face that is said to be made neutral by a partly filled plane, or with a warning of a field, did no better than predicting no change, and those with a gap of over 6 eV were about 1.2 eV off. The work and the dipole are unchecked. About a fifth of the library was added after this comparison: most of its magnets, ordered alloys and semimetals, every crystal of over 24 atoms, and those with Pr, Nd or a noble gas.", "properties": {"valence offset": {"bar": "missed, with a mean error in a change of 0.92 eV, against a bar of 0.35 and 1.76 for predicting no change", "least_change_taken_as_resolved": "0.95 eV"}, "conduction offset": {"bar": "missed, with a mean error in a change of 0.70 eV, against a bar of 0.35 and 1.42 for predicting no change", "least_change_taken_as_resolved": "0.95 eV"}}}, "known_limit": "Our DFT code often warns that a k-mesh, which is shifted off Γ, lacks the crystal's symmetry. For 107 bulk crystals with that warning, the HSE06 gaps were within 0.1 eV of VASP's. Its effect on the slabs is untested.", "warnings": ["Nothing tests how far the two crystals would react in time, or whether this interface could be grown. Other faces, endings or oxygen contents can give very different values."], "caution": "Some of these results are doubtful; see the notes after them.", "substrate": {"formula": "CsS", "space_group": "Immm", "lattice_lengths_A": [5.132, 7.331, 8.886], "face": "(101)", "cells_in_the_ending": 1, "outer_planes_before_relaxing": "Cs, S₂ at 1.2 Å, Cs at 2.4 Å", "on_the_relaxed_bare_face": "each element's outermost atom lies at a depth of 0.0 Å for Cs and 1.1 Å for S", "hse06_gap_eV": 2.7, "r2scan_rvv10_gap_without_spin_orbit_coupling_eV": 1.91, "spin_orbit_coupling_included": true, "bare_ionisation_energy_eV": 3.16, "bare_electron_affinity_eV": 0.45}, "film": {"formula": "Cu2SnS3", "space_group": "Cc", "lattice_lengths_A": [6.613, 11.466, 6.634], "face": "(010)", "cells_in_the_ending": 1, "outer_planes_before_relaxing": "CuSnS₂, Cu₂S₂ at 1.9 Å", "on_the_relaxed_bare_face": "each element's outermost atom lies at a depth of 0.0 Å for Sn, 0.0 Å for S and 0.7 Å for Cu", "note": "The lattice lengths are the unstrained crystal's, and the bare levels the strained film's.", "hse06_gap_eV": 0.6, "r2scan_rvv10_gap_without_spin_orbit_coupling_eV": 0.04, "spin_orbit_coupling_included": true, "bare_ionisation_energy_eV": 6.07, "bare_electron_affinity_eV": 5.47}, "fit": "3 cells of Cu₂SnS₃(010) on 3 of CsS(101), with [100] along [11-1], in 112.8 Å² and 204 atoms; the film is strained by −4.3% and −4.9% in the plane and +4.4% along its normal", "values": {"valence_offset_eV": 0.59, "conduction_offset_eV": -1.51, "work_of_separation_J_per_m2": 0.68, "shortest_distance_across_A": 2.49, "interface_dipole_eV": 3.5, "alignment": "straddling (type I), with the lower conduction edge in Cu₂SnS₃ and the higher valence edge in Cu₂SnS₃"}, "standard_errors": {}, "definitions": {"valence_offset_eV": "The film's valence edge less the substrate's.", "conduction_offset_eV": "The film's conduction edge less the substrate's.", "work_of_separation_J_per_m2": "The energy to part the interface into two relaxed slabs, with the film still strained.", "shortest_distance_across_A": "The shortest distance between an atom of the substrate and one of the film.", "interface_dipole_eV": "How far joining raises the film's levels against the substrate's, from where a common vacuum level puts them."}, "search": ["the learned potential PET-MAD, with D3's dispersion, relaxed 32 placings of 2 pairs of endings, and has a work of separation of 0.67 J/m² for this one", "CsS ends, before relaxing and in one cell of its face, in Cs, S₂ at 1.2 Å, Cs at 2.4 Å", "Cu₂SnS₃ ends, before relaxing and in one cell of its face, in CuSnS₂, Cu₂S₂ at 1.9 Å"], "other_endings": ["in the same DFT with Cu₂SnS₃ ending in CuS, CuSnS₂ at 2.0 Å (the cut goes through a plane of Cu₂S₂, and leaves it partly filled, with CuS), which ranks 0.19 J/m² behind: valence offset +0.38 eV, conduction offset −1.72 eV, dipole +3.01 eV and work of separation 0.61 J/m², with a bare ionisation energy of 5.79 eV for Cu₂SnS₃ and S–S nearest across (its joined cell's furthest atom, of S, moved 1.34 Å; less sure, for a rearranged joined cell and the start of a reaction or of mixing)"], "bonding": "shortest distance across 2.49 Å (Sn–S, the film's atom first); contacts within 1.17 times their covalent radii and 0.7 Å of both atoms' shortest: Sn–S 1.8 per nm² at 2.49–2.56 Å, S–Cs 9.7 per nm² at 3.28–3.97 Å, Cu–Cs 1.8 per nm² at 3.30–3.41 Å, Sn–Cs 0.9 per nm² at 3.74 Å", "structure": {"cell_A": [[6.305, 0.0, 0.0], [0.175, 17.895, 0.0], [0.0, 0.0, 57.6]], "symbols": "Cs S S Cs Cs S S Cs Cs S S Cs Cs S S Cs Cs S S Cs Cs S S Cs Cs S S Cs Cs S S Cs Cs S S Cs Cs S S Cs Cs S S Cs Cs S S Cs Cs S S Cs Cs S S Cs Cs S S Cs Cu S S Sn S Cu Cu S Sn S S Cu Cu S S Sn S Cu Cu S Sn S S Cu Cu S S Sn S Cu Cu S Sn S S Cu Cu S S Sn S Cu Cu S Sn S S Cu Cu S S Sn S Cu Cu S Sn S S Cu Cu S S Sn S Cu Cu S Sn S S Cu Cu S S Sn S Cu Cu S Sn S S Cu Cu S S Sn S Cu Cu S Sn S S Cu Cu S S Sn S Cu Cu S Sn S S Cu Cu S S Sn S Cu Cu S Sn S S Cu Cu S S Sn S Cu Cu S Sn S S Cu Cu S S Sn S Cu Cu S Sn S S Cu", "substrate_atoms": 60, "positions_from_the_learned_potential_A": [[5.94, 4.77, 6.79], [1.47, 2.15, 7.91], [2.7, 3.87, 7.9], [4.61, 1.22, 9.06], [1.7, 3.3, 11.16], [3.6, 0.64, 12.34], [4.83, 2.35, 12.34], [4.69, 5.66, 13.52], [3.78, 1.8, 15.61], [3.65, 5.11, 16.79], [0.61, 0.86, 16.79], [0.47, 4.17, 17.96], [5.87, 0.31, 20.05], [5.74, 3.62, 21.23], [0.65, 5.33, 21.23], [2.54, 2.65, 22.23], [5.72, 4.7, 24.71], [1.19, 1.96, 25.33], [1.96, 3.43, 26.6], [4.1, 0.72, 26.95], [3.89, 10.74, 6.79], [5.73, 8.12, 7.91], [0.66, 9.83, 7.9], [2.57, 7.18, 9.06], [5.96, 9.26, 11.16], [1.56, 6.6, 12.34], [2.78, 8.32, 12.34], [2.65, 11.62, 13.52], [1.74, 7.77, 15.61], [1.6, 11.08, 16.79], [4.87, 6.82, 16.79], [4.73, 10.13, 17.96], [3.83, 6.27, 20.05], [3.69, 9.58, 21.23], [4.92, 11.3, 21.23], [0.57, 8.63, 21.89], [4.28, 10.86, 24.69], [6.05, 8.07, 25.07], [1.06, 9.69, 24.97], [2.82, 6.99, 25.52], [1.85, 16.7, 6.79], [3.69, 14.08, 7.91], [4.92, 15.8, 7.9], [0.52, 13.15, 9.06], [3.92, 15.23, 11.16], [5.82, 12.57, 12.34], [0.74, 14.28, 12.34], [0.6, 17.59, 13.52], [6.0, 13.73, 15.61], [5.87, 17.04, 16.79], [2.83, 12.79, 16.79], [2.69, 16.1, 17.96], [1.79, 12.24, 20.05], [1.65, 15.55, 21.23], [2.87, 17.26, 21.23], [4.83, 14.56, 22.03], [1.89, 16.43, 24.61], [4.86, 14.52, 25.36], [5.93, 15.5, 26.85], [1.61, 12.61, 26.91], [3.48, 2.6, 50.12], [3.65, 0.53, 50.79], [5.91, 15.36, 50.81], [6.2, 17.8, 50.81], [2.99, 15.55, 48.85], [2.96, 17.82, 48.84], [0.81, 2.85, 48.81], [0.67, 0.61, 48.58], [1.84, 14.88, 46.87], [3.82, 0.48, 46.81], [5.86, 15.51, 46.75], [6.19, 17.74, 46.73], [0.78, 2.83, 44.79], [0.47, 0.59, 44.74], [2.92, 15.4, 44.68], [2.93, 17.86, 44.63], [6.09, 15.53, 42.92], [6.12, 17.77, 42.77], [3.87, 2.85, 42.75], [3.84, 0.62, 42.6], [5.0, 14.87, 40.9], [0.68, 0.49, 40.84], [2.72, 15.5, 40.78], [3.03, 17.74, 40.73], [3.93, 2.83, 38.8], [3.63, 0.59, 38.75], [6.08, 15.4, 38.69], [6.08, 17.86, 38.64], [2.93, 15.53, 36.94], [2.97, 17.77, 36.78], [0.72, 2.85, 36.76], [0.68, 0.62, 36.61], [1.85, 14.87, 34.91], [3.83, 0.49, 34.85], [5.87, 15.5, 34.79], [6.18, 17.74, 34.74], [0.81, 2.85, 32.76], [0.48, 0.61, 32.78], [2.88, 15.41, 32.69], [2.93, 17.88, 32.67], [6.0, 15.53, 30.93], [6.27, 17.78, 30.71], [3.96, 2.94, 30.55], [3.95, 0.67, 30.71], [4.9, 14.67, 28.95], [0.66, 0.5, 28.7], [2.66, 15.45, 28.69], [2.6, 17.44, 29.62], [1.5, 14.53, 50.12], [1.66, 12.46, 50.79], [3.75, 9.4, 50.81], [4.04, 11.84, 50.81], [0.83, 9.59, 48.85], [0.8, 11.86, 48.84], [5.13, 14.78, 48.81], [4.99, 12.54, 48.58], [5.98, 8.92, 46.87], [1.84, 12.41, 46.81], [3.7, 9.54, 46.75], [4.03, 11.78, 46.73], [5.1, 14.76, 44.79], [4.79, 12.52, 44.74], [0.76, 9.43, 44.68], [0.77, 11.89, 44.63], [3.93, 9.57, 42.92], [3.96, 11.8, 42.77], [1.89, 14.78, 42.75], [1.85, 12.55, 42.6], [2.84, 8.91, 40.9], [5.0, 12.42, 40.84], [0.56, 9.54, 40.78], [0.87, 11.77, 40.73], [1.95, 14.76, 38.8], [1.64, 12.52, 38.75], [3.92, 9.43, 38.69], [3.92, 11.89, 38.64], [0.77, 9.57, 36.94], [0.81, 11.8, 36.78], [5.04, 14.78, 36.76], [5.0, 12.55, 36.61], [5.99, 8.91, 34.91], [1.84, 12.42, 34.85], [3.71, 9.54, 34.79], [4.02, 11.77, 34.74], [5.07, 14.76, 32.82], [4.76, 12.53, 32.77], [0.74, 9.43, 32.73], [0.72, 11.88, 32.71], [3.86, 9.5, 30.97], [4.0, 11.73, 30.76], [1.82, 14.82, 30.7], [1.85, 12.54, 30.72], [3.06, 9.0, 28.65], [4.8, 12.3, 28.68], [0.61, 9.41, 28.72], [0.29, 11.36, 29.65], [5.64, 8.56, 50.12], [5.81, 6.5, 50.79], [1.59, 3.43, 50.81], [1.88, 5.87, 50.81], [4.98, 3.62, 48.85], [4.95, 5.89, 48.84], [2.97, 8.81, 48.81], [2.83, 6.57, 48.58], [3.82, 2.95, 46.87], [5.98, 6.45, 46.81], [1.54, 3.58, 46.75], [1.87, 5.81, 46.73], [2.94, 8.79, 44.79], [2.63, 6.56, 44.74], [4.91, 3.47, 44.68], [4.91, 5.92, 44.63], [1.77, 3.6, 42.92], [1.8, 5.84, 42.77], [6.03, 8.82, 42.75], [6.0, 6.58, 42.6], [0.68, 2.94, 40.9], [2.84, 6.45, 40.84], [4.7, 3.57, 40.78], [5.02, 5.81, 40.73], [6.09, 8.79, 38.8], [5.79, 6.56, 38.75], [1.76, 3.47, 38.69], [1.76, 5.92, 38.64], [4.92, 3.6, 36.94], [4.95, 5.84, 36.78], [2.88, 8.82, 36.76], [2.84, 6.58, 36.61], [3.83, 2.94, 34.91], [5.99, 6.45, 34.85], [1.55, 3.57, 34.79], [1.86, 5.81, 34.74], [2.91, 8.78, 32.82], [2.64, 6.55, 32.8], [4.91, 3.47, 32.69], [4.92, 5.93, 32.66], [1.84, 3.63, 30.91], [1.92, 5.89, 30.74], [6.01, 8.91, 30.68], [6.1, 6.65, 30.72], [0.85, 2.89, 28.83], [2.72, 6.51, 28.76], [4.89, 3.65, 28.61], [4.63, 5.7, 29.4]], "relaxed_positions_A": [[5.94, 4.77, 6.79], [1.47, 2.15, 7.91], [2.7, 3.87, 7.9], [4.61, 1.22, 9.06], [1.7, 3.3, 11.16], [3.6, 0.64, 12.34], [4.83, 2.35, 12.34], [4.69, 5.66, 13.52], [3.78, 1.8, 15.61], [3.65, 5.11, 16.79], [0.61, 0.86, 16.79], [0.47, 4.17, 17.96], [5.87, 0.31, 20.05], [5.74, 3.62, 21.23], [0.65, 5.33, 21.23], [2.55, 2.65, 22.23], [5.71, 4.69, 24.71], [1.21, 1.95, 25.32], [1.96, 3.44, 26.59], [4.11, 0.73, 26.92], [3.89, 10.74, 6.79], [5.73, 8.12, 7.91], [0.66, 9.83, 7.9], [2.57, 7.18, 9.06], [5.96, 9.26, 11.16], [1.56, 6.6, 12.34], [2.78, 8.32, 12.34], [2.65, 11.62, 13.52], [1.74, 7.77, 15.61], [1.6, 11.08, 16.79], [4.87, 6.82, 16.79], [4.73, 10.13, 17.96], [3.83, 6.27, 20.05], [3.69, 9.58, 21.23], [4.92, 11.3, 21.23], [0.57, 8.63, 21.88], [4.28, 10.85, 24.69], [6.03, 8.06, 25.04], [1.06, 9.68, 24.96], [2.81, 6.97, 25.48], [1.85, 16.7, 6.79], [3.69, 14.08, 7.91], [4.92, 15.8, 7.9], [0.52, 13.15, 9.06], [3.92, 15.23, 11.16], [5.82, 12.57, 12.34], [0.74, 14.28, 12.34], [0.6, 17.59, 13.52], [6.0, 13.73, 15.61], [5.87, 17.04, 16.79], [2.83, 12.79, 16.79], [2.69, 16.1, 17.96], [1.79, 12.24, 20.05], [1.65, 15.55, 21.23], [2.87, 17.26, 21.23], [4.83, 14.54, 22.03], [1.89, 16.42, 24.62], [4.9, 14.53, 25.36], [5.95, 15.52, 26.86], [1.59, 12.58, 26.88], [3.49, 2.62, 50.13], [3.65, 0.55, 50.79], [5.91, 15.38, 50.81], [6.2, 17.82, 50.81], [2.99, 15.57, 48.86], [2.96, 17.84, 48.84], [0.81, 2.86, 48.81], [0.67, 0.63, 48.59], [1.84, 14.9, 46.88], [3.82, 0.5, 46.82], [5.86, 15.53, 46.76], [6.19, 17.76, 46.74], [0.78, 2.85, 44.8], [0.47, 0.61, 44.75], [2.92, 15.42, 44.68], [2.93, 17.87, 44.63], [6.09, 15.55, 42.93], [6.12, 17.79, 42.78], [3.87, 2.87, 42.76], [3.84, 0.64, 42.6], [5.0, 14.89, 40.9], [0.68, 0.51, 40.85], [2.72, 15.52, 40.79], [3.03, 17.76, 40.73], [3.94, 2.85, 38.81], [3.63, 0.61, 38.76], [6.08, 15.42, 38.7], [6.08, 17.87, 38.65], [2.93, 15.55, 36.94], [2.97, 17.79, 36.79], [0.72, 2.87, 36.77], [0.69, 0.64, 36.62], [1.85, 14.89, 34.91], [3.83, 0.51, 34.86], [5.87, 15.52, 34.8], [6.18, 17.76, 34.75], [0.8, 2.85, 32.77], [0.47, 0.61, 32.77], [2.89, 15.43, 32.7], [2.93, 17.89, 32.67], [6.01, 15.53, 30.92], [6.29, 17.78, 30.69], [3.96, 2.94, 30.53], [3.97, 0.67, 30.71], [4.91, 14.66, 28.96], [0.66, 0.5, 28.69], [2.66, 15.45, 28.67], [2.59, 17.44, 29.63], [1.5, 14.55, 50.13], [1.67, 12.48, 50.79], [3.75, 9.41, 50.81], [4.04, 11.86, 50.81], [0.83, 9.61, 48.86], [0.8, 11.87, 48.84], [5.13, 14.79, 48.81], [4.99, 12.56, 48.59], [5.98, 8.94, 46.88], [1.84, 12.43, 46.82], [3.7, 9.56, 46.76], [4.03, 11.79, 46.74], [5.1, 14.78, 44.8], [4.79, 12.54, 44.75], [0.76, 9.45, 44.68], [0.77, 11.91, 44.63], [3.93, 9.58, 42.93], [3.96, 11.82, 42.78], [1.89, 14.8, 42.76], [1.85, 12.57, 42.6], [2.84, 8.93, 40.9], [5.0, 12.44, 40.85], [0.56, 9.56, 40.79], [0.87, 11.79, 40.73], [1.95, 14.78, 38.81], [1.64, 12.54, 38.76], [3.92, 9.45, 38.7], [3.92, 11.91, 38.65], [0.77, 9.58, 36.94], [0.81, 11.82, 36.79], [5.04, 14.8, 36.77], [5.01, 12.57, 36.62], [5.99, 8.93, 34.91], [1.84, 12.44, 34.86], [3.71, 9.56, 34.8], [4.02, 11.79, 34.75], [5.06, 14.77, 32.83], [4.74, 12.54, 32.76], [0.74, 9.45, 32.73], [0.71, 11.9, 32.71], [3.85, 9.47, 30.95], [3.98, 11.69, 30.73], [1.84, 14.82, 30.7], [1.86, 12.54, 30.72], [3.09, 9.0, 28.6], [4.79, 12.29, 28.67], [0.62, 9.41, 28.72], [0.27, 11.37, 29.66], [5.65, 8.58, 50.13], [5.81, 6.52, 50.79], [1.59, 3.45, 50.81], [1.88, 5.89, 50.81], [4.98, 3.64, 48.86], [4.95, 5.91, 48.84], [2.97, 8.83, 48.81], [2.83, 6.59, 48.59], [3.82, 2.97, 46.88], [5.98, 6.47, 46.82], [1.54, 3.6, 46.76], [1.87, 5.83, 46.74], [2.94, 8.81, 44.8], [2.63, 6.58, 44.75], [4.91, 3.49, 44.68], [4.91, 5.94, 44.63], [1.77, 3.62, 42.93], [1.8, 5.86, 42.78], [6.03, 8.84, 42.76], [6.0, 6.6, 42.6], [0.68, 2.96, 40.9], [2.84, 6.47, 40.85], [4.7, 3.59, 40.79], [5.02, 5.83, 40.73], [6.1, 8.81, 38.81], [5.79, 6.58, 38.76], [1.76, 3.49, 38.7], [1.76, 5.94, 38.65], [4.92, 3.62, 36.94], [4.95, 5.86, 36.79], [2.88, 8.84, 36.77], [2.85, 6.6, 36.62], [3.83, 2.96, 34.91], [5.99, 6.47, 34.86], [1.55, 3.59, 34.8], [1.86, 5.83, 34.75], [2.9, 8.79, 32.85], [2.63, 6.55, 32.78], [4.91, 3.49, 32.7], [4.92, 5.95, 32.66], [1.83, 3.63, 30.92], [1.92, 5.88, 30.72], [6.0, 8.92, 30.68], [6.1, 6.66, 30.7], [0.85, 2.9, 28.83], [2.69, 6.48, 28.72], [4.88, 3.65, 28.6], [4.61, 5.69, 29.42]], "largest_force_eV_per_A": 0.031}, "notes_on_the_results": {"warnings": ["In the slab of Cu₂SnS₃, the elements' potentials have shifted from the bulk's by amounts that differ by 0.33 eV, and their mean places its edges.", "Alone, the slab of Cu₂SnS₃ has states deep in its gap, as a face that isn't fully reconstructed does. Its bare levels, the dipole and the work may therefore be far from a real surface's, and so may the line-up where the crystals hardly bond.", "r²SCAN all but closes Cu₂SnS₃'s gap, so its edges are less sure.", "The joined cell has next to no gap in r²SCAN, so the offsets depend on how the states there are filled.", "The joined cell has rearranged, moving an atom of S in CsS by 1.6 Å, and another search could end elsewhere.", "The calculated cell of CsS differs in shape from its measured one by over 5%, so the fit and the strains may not be the real crystal's."]}, "run_times": ["structure search with the learned potential PET-MAD and D3 (204 atoms): 578 s on 16 vCPUs (AMD EPYC).", "r²SCAN+rVV10 potentials and edges of a bulk crystal in our DFT code, 2 runs (4 to 12 atoms): 5 to 27 s each on 16 vCPUs (AMD EPYC, Intel Xeon).", "HSE06 band edges of a bulk crystal in our DFT code, 2 runs (4 to 12 atoms): 7 to 27 s each on 16 vCPUs (AMD EPYC).", "r²SCAN+rVV10 relaxation of a slab in our DFT code, 2 runs (204 atoms): 584 to 1,484 s each on 60 vCPUs (AMD EPYC, Intel Xeon).", "r²SCAN+rVV10 single point of a slab in our DFT code, 2 runs (204 atoms): 281 to 371 s each on 60 vCPUs (AMD EPYC, Intel Xeon).", "r²SCAN+rVV10 relaxation of a slab in our DFT code, 3 runs (60 to 144 atoms): 55 to 428 s each on 16 vCPUs (AMD EPYC).", "r²SCAN+rVV10 single point of a slab in our DFT code, 3 runs (60 to 144 atoms): 52 to 218 s each on 16 vCPUs (AMD EPYC, Intel Xeon)."]}